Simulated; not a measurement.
{"material": "monolayer SnSe on NiSi₂(111)", "family": "contacts to monolayer semiconductors", "design": {"channel": "SnSe", "contact": "NiSi2", "face": null}, "system": "monolayer SnSe on NiSi₂(111)", "channel": "SnSe", "contact": "NiSi₂", "contact_structure": "fluorite", "contact_face": "(111)", "method": "One unstrained sheet on a slab of the contact, relaxed in r²SCAN+rVV10 by our DFT code, with 0.1 eV of Gaussian smearing, from a structure that the learned potential PET-MAD had chosen and relaxed. The free sheet's HSE06 band edges, with spin–orbit shifts from r²SCAN in VASP, are placed by the electrostatic potential at the sheet's innermost atoms. The values are the cells' weighted mean.", "check_against_measurements": {"summary": "Against published spectra of 18 monolayers on clean conductors (such as those of Bruix et al.), hole barriers were 0.20 eV off (root mean square, and 0.64 at worst), and the change from one channel to another 0.13 eV off, while three monolayer transistors' electron barriers (Xing et al. and Liu et al.) were 0.16 to 0.63 eV under the calculated ones. The change from one contact to another is much less sure: in those spectra it was 0.23 eV off, no better than predicting no change (0.20), and in devices, mostly of thicker flakes that were calculated as one sheet, it was 0.34 eV off against 0.42, a gain that rests on one laboratory's series, with only 5 of 14 large calculated changes measured at half their size or more. One more measured contact gave no result, as its relaxation didn't settle. A later comparison, with one spectrum each of MoSSe, WSSe, PtTe₂, phosphorene, arsenene and PbI₂ (such as that of Sakano et al.), was worse: their hole barriers were 0.38 eV off (0.73 for phosphorene), and a change of channel 0.41 eV, against 0.73 for predicting none. Beyond those, only the dichalcogenides of Mo and W, PtSe₂, InSe and GaSe were compared. The other properties, the metallic compounds and most of the other contacts weren't.", "properties": {"electron barrier": {"bar": "missed, with an error of 0.23 eV in a change of contact in spectra, against 0.20 for predicting no change, though it met the bar in devices and, over all the spectra, for a change of channel", "least_change_taken_as_resolved": "0.45 eV"}, "hole barrier": {"bar": "missed, with an error of 0.23 eV in a change of contact in spectra, against 0.20 for predicting no change, though it met the bar in devices and, over all the spectra, for a change of channel", "least_change_taken_as_resolved": "0.45 eV"}}, "failed": {"a barrier's change between two contacts, against spectra": "an error in a change of 0.23 eV, against a bar of 0.40 and 0.20 for predicting no change, though it beat that against devices"}}, "limits": "This is an ideal, clean and static contact to an undoped sheet, unlike a metal that is evaporated straight onto one. The free sheet's edges are moved rigidly, which leaves out the contact's screening of the gap and the mixing of their states. Barriers read from transistors can be far lower. Only pure Fe, Co and Ni have spin, and no charge density wave is looked for, though a contact's free top layer can relax into one. The sheet can shift one thin slab's work function by up to about 0.3 eV.", "caution": "Some of these results are doubtful; see the notes after them.", "definitions": "The electron barrier is the sheet's conduction edge less the Fermi level, and the hole barrier the Fermi level less its valence edge. The spacing is between the two facing planes of atoms. The work of separation parts the two without letting either relax.", "free_sheet": {"structure": "puckered", "lattice_A": [4.163, 4.5], "ionisation_energy_eV": 4.752, "electron_affinity_eV": 3.206}, "values": {"electron_barrier_eV": 0.862, "hole_barrier_eV": 0.683, "work_function_of_slab_underside_eV": 4.669, "vacuum_level_change_on_adding_sheet_eV": -0.419, "rigid_work_of_separation_J_per_m2": 0.856, "spacing_between_outer_planes_A": 2.603}, "cells": [{"contact_thickness": "9 planes", "contact_strains": [0.0127, -0.0143], "area_A2": 149.88, "weight": 0.5, "values": {"electron_barrier_eV": 0.85, "hole_barrier_eV": 0.695, "work_function_of_slab_underside_eV": 4.666, "vacuum_level_change_on_adding_sheet_eV": -0.433, "rigid_work_of_separation_J_per_m2": 0.856, "spacing_between_outer_planes_A": 2.604}, "largest_force_eV_per_A": 0.034, "structure_from_learned_potential": {"cell_A": [[4.163, 9.0, 0.0], [-12.489, 9.0, 0.0], [0.0, 0.0, 27.577]], "symbols": ["Sn", "Sn", "Se", "Se", "Sn", "Sn", "Se", "Se", "Sn", "Sn", "Se", "Se", "Sn", "Sn", "Se", "Se", "Sn", "Sn", "Se", "Se", "Sn", "Sn", "Se", "Se", "Sn", "Sn", "Se", "Se", "Sn", "Sn", "Se", "Se", "Si", "Si", "Si", "Si", "Si", "Si", "Si", "Si", "Si", "Si", "Si", "Si", "Ni", "Ni", "Ni", "Ni", "Ni", "Ni", "Ni", "Ni", "Ni", "Ni", "Ni", "Ni", "Si", "Si", "Si", "Si", "Si", "Si", "Si", "Si", "Si", "Si", "Si", "Si", "Si", "Si", "Si", "Si", "Si", "Si", "Si", "Si", "Si", "Si", "Si", "Si", "Ni", "Ni", "Ni", "Ni", "Ni", "Ni", "Ni", "Ni", "Ni", "Ni", "Ni", "Ni", "Si", "Si", "Si", "Si", "Si", "Si", "Si", "Si", "Si", "Si", "Si", "Si", "Si", "Si", "Si", "Si", "Si", "Si", "Si", "Si", "Si", "Si", "Si", "Si", "Ni", "Ni", "Ni", "Ni", "Ni", "Ni", "Ni", "Ni", "Ni", "Ni", "Ni", "Ni", "Si", "Si", "Si", "Si", "Si", "Si", "Si", "Si", "Si", "Si", "Si", "Si"], "positions_A": [[-8.139, 10.218, 17.366], [-5.615, 12.13, 19.989], [-7.774, 10.355, 20.042], [-5.948, 12.273, 17.147], [-7.973, 14.541, 17.461], [-5.625, 16.508, 20.505], [-7.684, 14.665, 20.216], [-5.816, 17.049, 17.843], [-3.663, 5.19, 17.308], [-1.533, 7.644, 20.416], [-3.705, 5.836, 20.016], [-1.452, 7.964, 17.708], [-3.332, 9.956, 17.363], [-1.498, 12.007, 20.436], [-3.624, 10.205, 20.178], [-1.431, 12.077, 17.698], [-3.545, 14.852, 16.74], [-1.632, 16.56, 20.156], [-3.592, 14.73, 19.887], [-1.907, 17.142, 17.16], [0.422, 0.765, 17.496], [2.565, 3.197, 20.577], [0.495, 1.346, 20.254], [2.582, 3.546, 17.889], [0.46, 5.354, 17.314], [2.606, 7.544, 20.557], [0.522, 5.731, 20.187], [2.669, 7.827, 17.865], [0.519, 9.968, 17.463], [2.604, 12.138, 20.527], [0.618, 10.133, 20.261], [2.575, 12.494, 17.78], [0.7, 7.502, 14.703], [0.368, 3.76, 14.736], [0.029, 0.042, 14.73], [-2.447, 9.77, 14.705], [-2.772, 6.015, 14.732], [-3.102, 2.226, 14.747], [-5.556, 12.025, 14.76], [-5.861, 8.27, 14.723], [-6.24, 4.504, 14.751], [-8.631, 14.288, 14.713], [-8.952, 10.496, 14.709], [-9.348, 6.757, 14.704], [-3.699, 7.98, 13.905], [-4.054, 4.21, 13.932], [-0.249, 9.488, 13.913], [-6.77, 10.25, 13.884], [-7.136, 6.534, 13.868], [-3.379, 11.78, 13.906], [-9.914, 12.493, 13.925], [-10.276, 8.76, 13.918], [-6.459, 14.014, 13.876], [-0.598, 5.747, 13.901], [-0.936, 2.003, 13.902], [2.89, 7.261, 13.916], [-1.514, 7.732, 13.21], [-1.867, 3.982, 13.225], [1.945, 9.241, 13.22], [-4.597, 9.983, 13.215], [-4.963, 6.204, 13.229], [-1.179, 11.474, 13.221], [-7.741, 12.242, 13.232], [-8.101, 8.505, 13.224], [-4.273, 13.768, 13.208], [1.603, 5.481, 13.228], [-11.234, 10.75, 13.224], [-7.417, 16.006, 13.217], [2.891, 7.25, 11.623], [-9.945, 12.501, 11.623], [-10.292, 8.75, 11.623], [-0.231, 9.5, 11.623], [-0.578, 5.75, 11.623], [-0.925, 2.0, 11.623], [-3.354, 11.751, 11.623], [-3.701, 8.0, 11.623], [-4.048, 4.25, 11.623], [-6.476, 14.001, 11.623], [-6.823, 10.251, 11.623], [-7.17, 6.5, 11.623], [-1.503, 7.75, 10.854], [-1.85, 4.0, 10.854], [1.966, 9.25, 10.854], [-4.626, 10.001, 10.854], [-4.973, 6.25, 10.854], [-1.156, 11.501, 10.854], [-7.748, 12.251, 10.854], [-8.095, 8.5, 10.854], [-4.279, 13.751, 10.854], [1.619, 5.5, 10.854], [-11.217, 10.751, 10.854], [-7.401, 16.001, 10.854], [0.694, 7.5, 10.069], [0.347, 3.75, 10.069], [0.0, 0.0, 10.069], [-2.428, 9.75, 10.069], [-2.775, 6.0, 10.069], [-3.122, 2.25, 10.069], [-5.551, 12.001, 10.069], [-5.898, 8.25, 10.069], [-6.245, 4.5, 10.069], [-8.673, 14.251, 10.069], [-9.02, 10.501, 10.069], [-9.367, 6.75, 10.069], [-7.401, 16.001, 8.488], [-7.748, 12.251, 8.488], [-8.095, 8.5, 8.488], [1.966, 9.25, 8.488], [1.619, 5.5, 8.488], [-11.217, 10.751, 8.488], [-1.156, 11.501, 8.488], [-1.503, 7.75, 8.488], [-1.85, 4.0, 8.488], [-4.279, 13.751, 8.488], [-4.626, 10.001, 8.488], [-4.973, 6.25, 8.488], [0.694, 7.5, 7.762], [0.347, 3.75, 7.762], [0.0, 0.0, 7.762], [-2.428, 9.75, 7.762], [-2.775, 6.0, 7.762], [-3.122, 2.25, 7.762], [-5.551, 12.001, 7.762], [-5.898, 8.25, 7.762], [-6.245, 4.5, 7.762], [-8.673, 14.251, 7.762], [-9.02, 10.501, 7.762], [-9.367, 6.75, 7.762], [2.891, 7.25, 7.0], [-9.945, 12.501, 7.0], [-10.292, 8.75, 7.0], [-0.231, 9.5, 7.0], [-0.578, 5.75, 7.0], [-0.925, 2.0, 7.0], [-3.354, 11.751, 7.0], [-3.701, 8.0, 7.0], [-4.048, 4.25, 7.0], [-6.476, 14.001, 7.0], [-6.823, 10.251, 7.0], [-7.17, 6.5, 7.0]]}, "structure_after_dft": {"cell_A": [[4.163, 9.0, 0.0], [-12.489, 9.0, 0.0], [0.0, 0.0, 27.577]], "symbols": ["Sn", "Sn", "Se", "Se", "Sn", "Sn", "Se", "Se", "Sn", "Sn", "Se", "Se", "Sn", "Sn", "Se", "Se", "Sn", "Sn", "Se", "Se", "Sn", "Sn", "Se", "Se", "Sn", "Sn", "Se", "Se", "Sn", "Sn", "Se", "Se", "Si", "Si", "Si", "Si", "Si", "Si", "Si", "Si", "Si", "Si", "Si", "Si", "Ni", "Ni", "Ni", "Ni", "Ni", "Ni", "Ni", "Ni", "Ni", "Ni", "Ni", "Ni", "Si", "Si", "Si", "Si", "Si", "Si", "Si", "Si", "Si", "Si", "Si", "Si", "Si", "Si", "Si", "Si", "Si", "Si", "Si", "Si", "Si", "Si", "Si", "Si", "Ni", "Ni", "Ni", "Ni", "Ni", "Ni", "Ni", "Ni", "Ni", "Ni", "Ni", "Ni", "Si", "Si", "Si", "Si", "Si", "Si", "Si", "Si", "Si", "Si", "Si", "Si", "Si", "Si", "Si", "Si", "Si", "Si", "Si", "Si", "Si", "Si", "Si", "Si", "Ni", "Ni", "Ni", "Ni", "Ni", "Ni", "Ni", "Ni", "Ni", "Ni", "Ni", "Ni", "Si", "Si", "Si", "Si", "Si", "Si", "Si", "Si", "Si", "Si", "Si", "Si"], "positions_A": [[-8.074, 10.141, 17.344], [-5.696, 12.063, 20.05], [-7.815, 10.272, 20.064], [-5.909, 12.301, 17.208], [-7.956, 14.4, 17.42], [-5.631, 16.484, 20.378], [-7.723, 14.623, 20.139], [-5.856, 17.02, 17.748], [-3.73, 5.204, 17.265], [-1.544, 7.601, 20.3], [-3.736, 5.812, 19.957], [-1.445, 7.96, 17.606], [-3.356, 9.944, 17.321], [-1.521, 11.98, 20.302], [-3.667, 10.17, 20.072], [-1.415, 12.01, 17.581], [-3.489, 14.809, 16.762], [-1.674, 16.555, 20.102], [-3.591, 14.704, 19.752], [-1.837, 17.124, 17.182], [0.419, 0.77, 17.472], [2.574, 3.138, 20.544], [0.456, 1.333, 20.197], [2.573, 3.491, 17.876], [0.522, 5.339, 17.265], [2.622, 7.495, 20.494], [0.499, 5.719, 20.089], [2.667, 7.847, 17.832], [0.578, 9.909, 17.448], [2.58, 12.156, 20.404], [0.598, 10.134, 20.213], [2.557, 12.535, 17.668], [0.697, 7.506, 14.662], [0.364, 3.764, 14.685], [0.034, 0.025, 14.676], [-2.454, 9.789, 14.635], [-2.78, 6.028, 14.673], [-3.102, 2.245, 14.689], [-5.552, 12.048, 14.745], [-5.87, 8.274, 14.692], [-6.234, 4.54, 14.718], [-8.621, 14.278, 14.658], [-8.956, 10.503, 14.668], [-9.324, 6.765, 14.698], [-3.702, 8.005, 13.908], [-4.049, 4.231, 13.927], [-0.256, 9.51, 13.916], [-6.782, 10.27, 13.902], [-7.145, 6.548, 13.866], [-3.376, 11.797, 13.916], [-9.912, 12.503, 13.928], [-10.269, 8.761, 13.915], [-6.454, 14.03, 13.891], [-0.603, 5.758, 13.901], [-0.93, 2.008, 13.901], [2.89, 7.264, 13.917], [-1.519, 7.749, 13.217], [-1.866, 3.989, 13.224], [1.944, 9.248, 13.233], [-4.62, 10.01, 13.226], [-4.97, 6.232, 13.231], [-1.187, 11.502, 13.227], [-7.73, 12.256, 13.233], [-8.098, 8.518, 13.219], [-4.282, 13.776, 13.213], [1.599, 5.486, 13.235], [-11.227, 10.748, 13.235], [-7.41, 16.01, 13.224], [2.891, 7.25, 11.641], [-9.945, 12.501, 11.641], [-10.292, 8.75, 11.641], [-0.231, 9.5, 11.641], [-0.578, 5.75, 11.641], [-0.925, 2.0, 11.641], [-3.354, 11.751, 11.641], [-3.701, 8.0, 11.641], [-4.048, 4.25, 11.641], [-6.476, 14.001, 11.641], [-6.823, 10.251, 11.641], [-7.17, 6.5, 11.641], [-1.503, 7.75, 10.85], [-1.85, 4.0, 10.85], [1.966, 9.25, 10.85], [-4.626, 10.001, 10.85], [-4.973, 6.25, 10.85], [-1.156, 11.501, 10.85], [-7.748, 12.251, 10.85], [-8.095, 8.5, 10.85], [-4.279, 13.751, 10.85], [1.619, 5.5, 10.85], [-11.217, 10.751, 10.85], [-7.401, 16.001, 10.85], [0.694, 7.5, 10.084], [0.347, 3.75, 10.084], [0.0, 0.0, 10.084], [-2.428, 9.75, 10.084], [-2.775, 6.0, 10.084], [-3.122, 2.25, 10.084], [-5.551, 12.001, 10.084], [-5.898, 8.25, 10.084], [-6.245, 4.5, 10.084], [-8.673, 14.251, 10.084], [-9.02, 10.501, 10.084], [-9.367, 6.75, 10.084], [-7.401, 16.001, 8.499], [-7.748, 12.251, 8.499], [-8.095, 8.5, 8.499], [1.966, 9.25, 8.499], [1.619, 5.5, 8.499], [-11.217, 10.751, 8.499], [-1.156, 11.501, 8.499], [-1.503, 7.75, 8.499], [-1.85, 4.0, 8.499], [-4.279, 13.751, 8.499], [-4.626, 10.001, 8.499], [-4.973, 6.25, 8.499], [0.694, 7.5, 7.794], [0.347, 3.75, 7.794], [0.0, 0.0, 7.794], [-2.428, 9.75, 7.794], [-2.775, 6.0, 7.794], [-3.122, 2.25, 7.794], [-5.551, 12.001, 7.794], [-5.898, 8.25, 7.794], [-6.245, 4.5, 7.794], [-8.673, 14.251, 7.794], [-9.02, 10.501, 7.794], [-9.367, 6.75, 7.794], [2.891, 7.25, 7.09], [-9.945, 12.501, 7.09], [-10.292, 8.75, 7.09], [-0.231, 9.5, 7.09], [-0.578, 5.75, 7.09], [-0.925, 2.0, 7.09], [-3.354, 11.751, 7.09], [-3.701, 8.0, 7.09], [-4.048, 4.25, 7.09], [-6.476, 14.001, 7.09], [-6.823, 10.251, 7.09], [-7.17, 6.5, 7.09]]}}, {"contact_thickness": "12 planes", "contact_strains": [0.0127, -0.0143], "area_A2": 149.88, "weight": 0.5, "values": {"electron_barrier_eV": 0.873, "hole_barrier_eV": 0.672, "work_function_of_slab_underside_eV": 4.671, "vacuum_level_change_on_adding_sheet_eV": -0.404, "rigid_work_of_separation_J_per_m2": 0.856, "spacing_between_outer_planes_A": 2.602}, "largest_force_eV_per_A": 0.007, "structure_from_learned_potential": {"cell_A": [[4.163, 9.0, 0.0], [-12.489, 9.0, 0.0], [0.0, 0.0, 30.682]], "symbols": ["Sn", "Sn", "Se", "Se", "Sn", "Sn", "Se", "Se", "Sn", "Sn", "Se", "Se", "Sn", "Sn", "Se", "Se", "Sn", "Sn", "Se", "Se", "Sn", "Sn", "Se", "Se", "Sn", "Sn", "Se", "Se", "Sn", "Sn", "Se", "Se", "Si", "Si", "Si", "Si", "Si", "Si", "Si", "Si", "Si", "Si", "Si", "Si", "Ni", "Ni", "Ni", "Ni", "Ni", "Ni", "Ni", "Ni", "Ni", "Ni", "Ni", "Ni", "Si", "Si", "Si", "Si", "Si", "Si", "Si", "Si", "Si", "Si", "Si", "Si", "Si", "Si", "Si", "Si", "Si", "Si", "Si", "Si", "Si", "Si", "Si", "Si", "Ni", "Ni", "Ni", "Ni", "Ni", "Ni", "Ni", "Ni", "Ni", "Ni", "Ni", "Ni", "Si", "Si", "Si", "Si", "Si", "Si", "Si", "Si", "Si", "Si", "Si", "Si", "Si", "Si", "Si", "Si", "Si", "Si", "Si", "Si", "Si", "Si", "Si", "Si", "Ni", "Ni", "Ni", "Ni", "Ni", "Ni", "Ni", "Ni", "Ni", "Ni", "Ni", "Ni", "Si", "Si", "Si", "Si", "Si", "Si", "Si", "Si", "Si", "Si", "Si", "Si", "Si", "Si", "Si", "Si", "Si", "Si", "Si", "Si", "Si", "Si", "Si", "Si", "Ni", "Ni", "Ni", "Ni", "Ni", "Ni", "Ni", "Ni", "Ni", "Ni", "Ni", "Ni", "Si", "Si", "Si", "Si", "Si", "Si", "Si", "Si", "Si", "Si", "Si", "Si"], "positions_A": [[-15.088, 21.229, 20.565], [-12.998, 23.399, 23.633], [-14.987, 21.394, 23.362], [-13.032, 23.755, 20.886], [-15.106, 25.452, 20.418], [-12.973, 27.904, 23.517], [-15.147, 26.093, 23.123], [-12.896, 28.223, 20.81], [-11.092, 16.808, 20.562], [-8.741, 18.769, 23.603], [-10.797, 16.926, 23.319], [-8.934, 19.31, 20.941], [-11.023, 21.026, 20.599], [-8.875, 23.451, 23.682], [-10.946, 21.605, 23.361], [-8.855, 23.808, 20.995], [-10.979, 25.611, 20.418], [-8.834, 27.8, 23.665], [-10.919, 25.989, 23.29], [-8.773, 28.086, 20.973], [-6.452, 12.214, 20.466], [-4.618, 14.262, 23.537], [-6.742, 12.459, 23.284], [-4.551, 14.333, 20.799], [-6.67, 17.104, 19.844], [-4.749, 18.818, 23.251], [-6.711, 16.988, 22.983], [-5.027, 19.395, 20.264], [-7.093, 21.474, 20.469], [-4.567, 23.384, 23.085], [-6.725, 21.61, 23.145], [-4.897, 23.533, 20.244], [0.735, 7.538, 17.814], [0.414, 3.746, 17.811], [0.019, 0.008, 17.807], [-2.424, 9.754, 17.806], [-2.755, 6.012, 17.837], [-3.094, 2.293, 17.832], [-5.569, 12.02, 17.808], [-5.895, 8.264, 17.833], [-6.226, 4.478, 17.846], [-8.678, 14.274, 17.861], [-8.983, 10.52, 17.827], [-9.362, 6.755, 17.853], [-3.721, 7.998, 16.998], [-4.06, 4.254, 17.0], [-0.234, 9.512, 17.013], [-6.822, 10.23, 17.004], [-7.177, 6.462, 17.027], [-3.373, 11.738, 17.009], [-9.894, 12.5, 16.983], [-10.259, 8.785, 16.967], [-6.501, 14.03, 17.005], [-0.548, 5.743, 17.022], [-0.911, 2.01, 17.016], [2.908, 7.264, 16.975], [-1.52, 7.732, 16.329], [-1.868, 4.0, 16.325], [1.949, 9.256, 16.319], [-4.638, 9.983, 16.311], [-4.99, 6.233, 16.325], [-1.179, 11.492, 16.321], [-7.72, 12.233, 16.317], [-8.087, 8.455, 16.329], [-4.303, 13.725, 16.322], [1.625, 5.491, 16.334], [-11.224, 10.755, 16.324], [-7.396, 16.019, 16.311], [2.891, 7.25, 14.729], [-9.945, 12.501, 14.729], [-10.292, 8.75, 14.729], [-0.231, 9.5, 14.729], [-0.578, 5.75, 14.729], [-0.925, 2.0, 14.729], [-3.354, 11.751, 14.729], [-3.701, 8.0, 14.729], [-4.048, 4.25, 14.729], [-6.476, 14.001, 14.729], [-6.823, 10.251, 14.729], [-7.17, 6.5, 14.729], [-1.503, 7.75, 13.944], [-1.85, 4.0, 13.944], [1.966, 9.25, 13.944], [-4.626, 10.001, 13.944], [-4.973, 6.25, 13.944], [-1.156, 11.501, 13.944], [-7.748, 12.251, 13.944], [-8.095, 8.5, 13.944], [-4.279, 13.751, 13.944], [1.619, 5.5, 13.944], [-11.217, 10.751, 13.944], [-7.401, 16.001, 13.944], [0.694, 7.5, 13.187], [0.347, 3.75, 13.187], [0.0, 0.0, 13.187], [-2.428, 9.75, 13.187], [-2.775, 6.0, 13.187], [-3.122, 2.25, 13.187], [-5.551, 12.001, 13.187], [-5.898, 8.25, 13.187], [-6.245, 4.5, 13.187], [-8.673, 14.251, 13.187], [-9.02, 10.501, 13.187], [-9.367, 6.75, 13.187], [-7.401, 16.001, 11.621], [-7.748, 12.251, 11.621], [-8.095, 8.5, 11.621], [1.966, 9.25, 11.621], [1.619, 5.5, 11.621], [-11.217, 10.751, 11.621], [-1.156, 11.501, 11.621], [-1.503, 7.75, 11.621], [-1.85, 4.0, 11.621], [-4.279, 13.751, 11.621], [-4.626, 10.001, 11.621], [-4.973, 6.25, 11.621], [0.694, 7.5, 10.866], [0.347, 3.75, 10.866], [0.0, 0.0, 10.866], [-2.428, 9.75, 10.866], [-2.775, 6.0, 10.866], [-3.122, 2.25, 10.866], [-5.551, 12.001, 10.866], [-5.898, 8.25, 10.866], [-6.245, 4.5, 10.866], [-8.673, 14.251, 10.866], [-9.02, 10.501, 10.866], [-9.367, 6.75, 10.866], [2.891, 7.25, 10.063], [-9.945, 12.501, 10.063], [-10.292, 8.75, 10.063], [-0.231, 9.5, 10.063], [-0.578, 5.75, 10.063], [-0.925, 2.0, 10.063], [-3.354, 11.751, 10.063], [-3.701, 8.0, 10.063], [-4.048, 4.25, 10.063], [-6.476, 14.001, 10.063], [-6.823, 10.251, 10.063], [-7.17, 6.5, 10.063], [-9.367, 6.75, 8.492], [-5.551, 12.001, 8.492], [-5.898, 8.25, 8.492], [-12.489, 9.0, 8.492], [-8.673, 14.251, 8.492], [-9.02, 10.501, 8.492], [-3.122, 2.25, 8.492], [0.694, 7.5, 8.492], [0.347, 3.75, 8.492], [-6.245, 4.5, 8.492], [-2.428, 9.75, 8.492], [-2.775, 6.0, 8.492], [2.891, 7.25, 7.767], [-9.945, 12.501, 7.767], [-10.292, 8.75, 7.767], [-0.231, 9.5, 7.767], [-0.578, 5.75, 7.767], [-0.925, 2.0, 7.767], [-3.354, 11.751, 7.767], [-3.701, 8.0, 7.767], [-4.048, 4.25, 7.767], [-6.476, 14.001, 7.767], [-6.823, 10.251, 7.767], [-7.17, 6.5, 7.767], [-7.401, 16.001, 7.0], [-7.748, 12.251, 7.0], [-8.095, 8.5, 7.0], [1.966, 9.25, 7.0], [1.619, 5.5, 7.0], [-11.217, 10.751, 7.0], [-1.156, 11.501, 7.0], [-1.503, 7.75, 7.0], [-1.85, 4.0, 7.0], [-4.279, 13.751, 7.0], [-4.626, 10.001, 7.0], [-4.973, 6.25, 7.0]]}, "structure_after_dft": {"cell_A": [[4.163, 9.0, 0.0], [-12.489, 9.0, 0.0], [0.0, 0.0, 30.682]], "symbols": ["Sn", "Sn", "Se", "Se", "Sn", "Sn", "Se", "Se", "Sn", "Sn", "Se", "Se", "Sn", "Sn", "Se", "Se", "Sn", "Sn", "Se", "Se", "Sn", "Sn", "Se", "Se", "Sn", "Sn", "Se", "Se", "Sn", "Sn", "Se", "Se", "Si", "Si", "Si", "Si", "Si", "Si", "Si", "Si", "Si", "Si", "Si", "Si", "Ni", "Ni", "Ni", "Ni", "Ni", "Ni", "Ni", "Ni", "Ni", "Ni", "Ni", "Ni", "Si", "Si", "Si", "Si", "Si", "Si", "Si", "Si", "Si", "Si", "Si", "Si", "Si", "Si", "Si", "Si", "Si", "Si", "Si", "Si", "Si", "Si", "Si", "Si", "Ni", "Ni", "Ni", "Ni", "Ni", "Ni", "Ni", "Ni", "Ni", "Ni", "Ni", "Ni", "Si", "Si", "Si", "Si", "Si", "Si", "Si", "Si", "Si", "Si", "Si", "Si", "Si", "Si", "Si", "Si", "Si", "Si", "Si", "Si", "Si", "Si", "Si", "Si", "Ni", "Ni", "Ni", "Ni", "Ni", "Ni", "Ni", "Ni", "Ni", "Ni", "Ni", "Ni", "Si", "Si", "Si", "Si", "Si", "Si", "Si", "Si", "Si", "Si", "Si", "Si", "Si", "Si", "Si", "Si", "Si", "Si", "Si", "Si", "Si", "Si", "Si", "Si", "Ni", "Ni", "Ni", "Ni", "Ni", "Ni", "Ni", "Ni", "Ni", "Ni", "Ni", "Ni", "Si", "Si", "Si", "Si", "Si", "Si", "Si", "Si", "Si", "Si", "Si", "Si"], "positions_A": [[-15.022, 21.169, 20.554], [-13.021, 23.412, 23.514], [-15.005, 21.393, 23.319], [-13.047, 23.795, 20.777], [-15.167, 25.469, 20.378], [-12.98, 27.861, 23.403], [-15.175, 26.075, 23.067], [-12.879, 28.216, 20.708], [-11.062, 16.658, 20.529], [-8.748, 18.745, 23.484], [-10.835, 16.88, 23.255], [-8.973, 19.278, 20.852], [-11.024, 21.03, 20.576], [-8.859, 23.392, 23.646], [-10.983, 21.592, 23.306], [-8.859, 23.747, 20.978], [-10.912, 25.59, 20.377], [-8.813, 27.753, 23.598], [-10.938, 25.976, 23.193], [-8.768, 28.1, 20.934], [-6.468, 12.199, 20.424], [-4.636, 14.238, 23.402], [-6.78, 12.426, 23.177], [-4.525, 14.264, 20.681], [-6.604, 17.06, 19.872], [-4.79, 18.814, 23.221], [-6.704, 16.964, 22.869], [-4.95, 19.374, 20.287], [-7.024, 21.39, 20.452], [-4.642, 23.321, 23.163], [-6.759, 21.529, 23.173], [-4.852, 23.547, 20.313], [0.754, 7.528, 17.768], [0.417, 3.754, 17.777], [0.053, 0.018, 17.808], [-2.419, 9.757, 17.771], [-2.753, 6.015, 17.796], [-3.081, 2.275, 17.785], [-5.572, 12.042, 17.749], [-5.898, 8.28, 17.785], [-6.221, 4.498, 17.8], [-8.669, 14.304, 17.853], [-8.989, 10.528, 17.799], [-9.352, 6.795, 17.826], [-3.718, 8.011, 17.006], [-4.045, 4.26, 17.004], [-0.225, 9.515, 17.019], [-6.818, 10.258, 17.009], [-7.164, 6.483, 17.028], [-3.369, 11.761, 17.022], [-9.896, 12.526, 17.005], [-10.257, 8.803, 16.969], [-6.49, 14.048, 17.018], [-0.537, 5.754, 17.032], [-0.892, 2.013, 17.017], [2.923, 7.284, 16.993], [-1.515, 7.738, 16.343], [-1.851, 4.001, 16.343], [1.964, 9.264, 16.332], [-4.632, 10.001, 16.326], [-4.979, 6.242, 16.333], [-1.169, 11.501, 16.342], [-7.731, 12.262, 16.335], [-8.082, 8.483, 16.338], [-4.298, 13.751, 16.335], [1.644, 5.51, 16.34], [-11.212, 10.772, 16.325], [-7.392, 16.03, 16.321], [2.891, 7.25, 14.749], [-9.945, 12.501, 14.749], [-10.292, 8.75, 14.749], [-0.231, 9.5, 14.749], [-0.578, 5.75, 14.749], [-0.925, 2.0, 14.749], [-3.354, 11.751, 14.749], [-3.701, 8.0, 14.749], [-4.048, 4.25, 14.749], [-6.476, 14.001, 14.749], [-6.823, 10.251, 14.749], [-7.17, 6.5, 14.749], [-1.503, 7.75, 13.953], [-1.85, 4.0, 13.953], [1.966, 9.25, 13.953], [-4.626, 10.001, 13.953], [-4.973, 6.25, 13.953], [-1.156, 11.501, 13.953], [-7.748, 12.251, 13.953], [-8.095, 8.5, 13.953], [-4.279, 13.751, 13.953], [1.619, 5.5, 13.953], [-11.217, 10.751, 13.953], [-7.401, 16.001, 13.953], [0.694, 7.5, 13.185], [0.347, 3.75, 13.185], [0.0, 0.0, 13.185], [-2.428, 9.75, 13.185], [-2.775, 6.0, 13.185], [-3.122, 2.25, 13.185], [-5.551, 12.001, 13.185], [-5.898, 8.25, 13.185], [-6.245, 4.5, 13.185], [-8.673, 14.251, 13.185], [-9.02, 10.501, 13.185], [-9.367, 6.75, 13.185], [-7.401, 16.001, 11.639], [-7.748, 12.251, 11.639], [-8.095, 8.5, 11.639], [1.966, 9.25, 11.639], [1.619, 5.5, 11.639], [-11.217, 10.751, 11.639], [-1.156, 11.501, 11.639], [-1.503, 7.75, 11.639], [-1.85, 4.0, 11.639], [-4.279, 13.751, 11.639], [-4.626, 10.001, 11.639], [-4.973, 6.25, 11.639], [0.694, 7.5, 10.856], [0.347, 3.75, 10.856], [0.0, 0.0, 10.856], [-2.428, 9.75, 10.856], [-2.775, 6.0, 10.856], [-3.122, 2.25, 10.856], [-5.551, 12.001, 10.856], [-5.898, 8.25, 10.856], [-6.245, 4.5, 10.856], [-8.673, 14.251, 10.856], [-9.02, 10.501, 10.856], [-9.367, 6.75, 10.856], [2.891, 7.25, 10.074], [-9.945, 12.501, 10.074], [-10.292, 8.75, 10.074], [-0.231, 9.5, 10.074], [-0.578, 5.75, 10.074], [-0.925, 2.0, 10.074], [-3.354, 11.751, 10.074], [-3.701, 8.0, 10.074], [-4.048, 4.25, 10.074], [-6.476, 14.001, 10.074], [-6.823, 10.251, 10.074], [-7.17, 6.5, 10.074], [-9.367, 6.75, 8.495], [-5.551, 12.001, 8.495], [-5.898, 8.25, 8.495], [-12.489, 9.0, 8.495], [-8.673, 14.251, 8.495], [-9.02, 10.501, 8.495], [-3.122, 2.25, 8.495], [0.694, 7.5, 8.495], [0.347, 3.75, 8.495], [-6.245, 4.5, 8.495], [-2.428, 9.75, 8.495], [-2.775, 6.0, 8.495], [2.891, 7.25, 7.795], [-9.945, 12.501, 7.795], [-10.292, 8.75, 7.795], [-0.231, 9.5, 7.795], [-0.578, 5.75, 7.795], [-0.925, 2.0, 7.795], [-3.354, 11.751, 7.795], [-3.701, 8.0, 7.795], [-4.048, 4.25, 7.795], [-6.476, 14.001, 7.795], [-6.823, 10.251, 7.795], [-7.17, 6.5, 7.795], [-7.401, 16.001, 7.079], [-7.748, 12.251, 7.079], [-8.095, 8.5, 7.079], [1.966, 9.25, 7.079], [1.619, 5.5, 7.079], [-11.217, 10.751, 7.079], [-1.156, 11.501, 7.079], [-1.503, 7.75, 7.079], [-1.85, 4.0, 7.079], [-4.279, 13.751, 7.079], [-4.626, 10.001, 7.079], [-4.973, 6.25, 7.079]]}}], "notes_on_the_results": {"notes": ["in the first cell, the atoms of the sheet's lowest plane lie from 2.08 to 2.79 Å over the contact's top plane, and the barriers are means over places that differ by up to 0.28 eV", "in the second cell, the atoms of the sheet's lowest plane lie from 2.08 to 2.78 Å over the contact's top plane, and the barriers are means over places that differ by up to 0.29 eV", "a bond in the sheet has changed by over 10%, so the barriers only say where the free sheet's edges would lie"]}, "run_times": ["starting structure from the learned potential PET-MAD, 2 runs (140 to 176 atoms): 152 to 171 s each on 16 vCPUs (AMD EPYC).", "r²SCAN+rVV10 relaxation in our DFT code, 2 runs (140 to 176 atoms): 592 to 1,714 s each on 60 vCPUs (AMD EPYC, Intel Xeon).", "r²SCAN+rVV10 single point in our DFT code, 2 runs (140 to 176 atoms): 178 to 229 s each on 60 vCPUs (AMD EPYC).", "r²SCAN+rVV10 single points on the whole and its two parts in our DFT code, 2 runs (140 to 176 atoms): 163 to 308 s each on 60 vCPUs (AMD EPYC, Intel Xeon)."]}